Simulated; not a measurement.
{"formula": "TiTa2B4", "space_group": "Immm", "property": "electric field gradients and quadrupole couplings", "method": {"name": "r²SCAN", "program": "dft", "known_error": "In our tests on 74 crystals, 83 quadrupole couplings of various elements lay typically 10% from the measured ones, and within 25% four times in five, though small ones can be far off."}, "notes": ["The gradients are for atoms at rest. Vzz is the tensor's principal value of largest size. A coupling is the size of eQVzz/h, for the isotope's tabulated quadrupole moment Q (Stone, IAEA, INDC(NDS)-0833, 2021). A site's number counts its element's sites in the structure's order.", "Spin–orbit coupling is left out, which can move the gradients at and beside Ta. In our tests it moved some heavy elements' by next to nothing, and Bi's in Bi₂Se₃ by over half."], "caution": "Some of these results are doubtful; see the notes after them.", "values": {"sites": {"Ti": {"Vzz_1e21_V_per_m2": 1.81, "asymmetry": 0.81, "isotope": "49Ti", "quadrupole_coupling_size_MHz": 10.8, "highest_NQR_line_MHz": 2.16}, "Ta": {"Vzz_1e21_V_per_m2": -7.11, "asymmetry": 0.79, "isotope": "181Ta", "quadrupole_coupling_size_MHz": 545, "highest_NQR_line_MHz": 109}, "B1": {"Vzz_1e21_V_per_m2": -0.3, "asymmetry": 0.99, "isotope": "11B", "quadrupole_coupling_size_MHz": 0.297, "highest_NQR_line_MHz": 0.171}, "B2": {"Vzz_1e21_V_per_m2": -0.21, "asymmetry": 0.78, "Vzz_axis": "along b", "isotope": "11B", "quadrupole_coupling_size_MHz": 0.208, "highest_NQR_line_MHz": 0.114}}}, "structure": {"cell": {"a": 3.098, "b": 3.272, "c": 13.928}, "sites": [["Ti", "2a", 0, 0, 0], ["Ta", "4j", 0.5, 0, 0.1846], ["B", "4i", 0, 0, 0.4376], ["B", "4j", 0.5, 0, 0.3694]], "relaxed_in": "r²SCAN", "starting_structure": "a calculated one from the Open Quantum Materials Database"}, "ground_state": {"method": "r²SCAN", "program": "dft", "energy_above_hull_meV_per_atom": 15, "magnetic_order": "none"}, "notes_on_the_results": {"notes": ["By Löwdin's projections, B1's p orbital along the axis of Vzz holds 0.88 electrons, and the two across it 0.89 each on average; B2's p orbital along the axis of Vzz holds 0.95 electrons, and the two across it 0.87 each on average. These counts move charge from anions to cations, so they compare only between sites with like neighbours, and to about 0.03 electron. In our tests an imbalance of under 0.2 electron followed the gradient poorly.", "At Ti and Ta, a coarser mesh of k-points may change the gradient by up to a quarter, or by 0.04 × 10²¹ V/m² where it is small.", "Where the asymmetry is near 1, Vzz's sign and axis say little."]}, "run_times": {"this_property": ["r²SCAN single point with electric field gradients, 2 runs (7 atoms): 7 s (2,700 k-points) and 14 s (5,760 k-points) on 16 vCPUs (AMD EPYC).", "r²SCAN single point (7 atoms, 1,296 k-points): 15 s on 4 vCPUs (AMD EPYC).", "Together these used 6.6 vCPU-minutes."]}}